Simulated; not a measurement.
{"formula": "CaBi2", "space_group": "Cmcm", "property": "sound speeds, the Debye temperature, and rough estimates of the thermal conductivity", "method": {"name": "Christoffel's equation for sound, starting from the crystal as relaxed in r²SCAN", "program": "dft", "run_in": "r²SCAN", "by_quantity": ["Debye temperature, longitudinal speed of sound, transverse speed of sound: r²SCAN, from the elastic constants"], "in_general": "The elastic constants, from strained cells in the ground state's own method, give the speeds and the Debye temperature. Cahill's model gives the conductivity of a glass, and Slack's formula a rough one for the crystal, with no scattering calculated and the anharmonicity guessed from Poisson's ratio. In our test on 51 measured crystals, with r²SCAN's elastic constants, Slack's was typically off by a factor of 2.6, either way. The ground state's own program gives the stresses. Our own scripts fit the elastic constants to them, and apply the published formulas."}, "caution": "Some of these results are doubtful; see the notes after them.", "structure": {"cell": {"a": 4.761, "b": 17.327, "c": 4.536}, "sites": [["Ca", "4c", 0, 0.1013, 0.25], ["Bi", "4c", 0, 0.4366, 0.25], ["Bi", "4c", 0, 0.742, 0.25]], "relaxed_in": "r²SCAN", "starting_structure": "a measured one from the Crystallography Open Database"}, "values": {"longitudinal_sound_speed_of_a_polycrystal_in_km/s": 2.75, "shear_sound_speed_of_a_polycrystal_in_km/s": 1.46, "Debye_mean_of_the_sound_speeds_in_km/s": 1.61, "highest_sound_speed_in_any_direction_in_km/s": 3.15, "lowest_sound_speed_in_any_direction_in_km/s": 1.14, "acoustic_impedance_of_a_polycrystal_in_MRayl": 22.4, "Debye_temperature_from_the_elastic_constants_in_K": 152, "least_lattice_thermal_conductivity_at_300_K_by_Cahill's_model_in_W/(m_K)": 0.31, "lattice_thermal_conductivity_at_300_K_by_Slack's_formula_in_W/(m_K)": null}, "notes_on_the_results": {"notes": ["Sound, from the elastic constants by the DFT code's r²SCAN: in a polycrystal 2.75 km/s lengthwise and 1.46 in shear, from a bulk modulus of 38.6 GPa, a shear modulus of 17.3 GPa and a density of 8.13 g/cm³. Its acoustic impedance is 22.4 MRayl.", "The three waves' speeds in km/s are 3.01, 1.82 and 1.14 along a; 2.63, 1.58 and 1.14 along b; 2.67, 1.82 and 1.58 along c. Over all directions they range from 1.14 to 3.15.", "Debye temperature: 152 K, from a mean speed of 1.61 km/s, which is over the single crystal's directions and weights the slowest waves most.", "Cahill's model gives 0.31 W/(m K) at 300 K for the conductivity that its lattice would have as a glass, which is roughly the least that it could have.", "In r²SCAN it is a metal, whose electrons carry and scatter heat, so Slack's estimate is left out.", "A strain moves atoms by up to 0.15 Å, so a constant may depend on the strain's size."]}, "run_times": {"this_calculation": ["r²SCAN relaxation in a fixed cell for the elastic constants, 15 runs (6 atoms, 2,940 k-points): from 46 s (4 steps) to 4.8 min (13 steps) on 16 vCPUs (AMD EPYC), summing to 30 min.", "r²SCAN single point for the elastic constants (6 atoms, 2,940 k-points): 11 s on 16 vCPUs (AMD EPYC).", "Together these used 8.1 vCPU-hours."]}}